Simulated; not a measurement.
{"material": "bilayer FeBr₃", "family": "bilayers of layered halides, oxides and other crystals", "design": {"layer": "FeBr3"}, "joint": "bilayer FeBr₃", "method": "Two layers in vacuum, at 0 K, with their atoms and lattice relaxed in r²SCAN+rVV10 (PAW, 500 eV, and 700 eV for the lattice). They are also pressed up to 1.2 Å closer and relaxed again, and the lower minimum is kept. Stiffnesses are those between the layers' centres of mass, with each plane of atoms free to move as a whole, and that for shear is the mean of two directions. The parted layers keep the joint's lattice. Where a crystal has two unlike gaps that alternate, only one is calculated. Band gaps are found on a k-mesh, where any spin–orbit shift is r²SCAN's, and any shift to HSE06 is interpolated from a mesh that may be coarser. Energies and forces have no spin–orbit coupling or dipole correction. No other stacking, magnetic order or charge-density wave is sought.", "check_against_measurements": {"summary": "The gap was compared with those of 43 bulk crystals (Crystallography Open Database), 36 of them with halogens outermost. On the 40 that gave a value it was 0.02 Å too wide on average, and 0.11 Å off in a change between two of them, against 1.0 Å for predicting none. Only three had gaps under 2 Å, which came out about 0.16 Å too narrow, and without them the error is 0.09 Å against 0.46. All but one had at most 8 atoms in a layer's cell, as only half of the list does. The comparison leaves out hydroxides, which are unchecked, and five layers with pnictogens outermost that had been compared earlier, one of which was 1.1 Å wider than its bulk crystal. The stiffnesses were compared with 13 crystals' each, nearly all from a bulk crystal's elastic constants or vibrations, which needn't be a bilayer's. A change in the shear stiffness was off by a factor of 2.3, against 2.7 for predicting none, and one in the normal stiffness by a factor of 2.6, which is no better than predicting none. Without that same pnictogen the factors are 1.5 and 1.9. The work of separation is unchecked.", "properties": {"gap between the layers": {"bar": "met", "least_change_taken_as_resolved": "0.35 Å"}}, "failed": {"normal stiffness": "an error in a change of 0.96 in the logarithm, against a bar of 0.25 and 0.88 for predicting no change"}}, "start": "The layers began as they lie in a library's structure of the crystal, in space group 148, which a learned potential had relaxed. Their gap began at 3.53 Å. Once relaxed, they were pressed 1.2 Å closer and relaxed again, which led to the same energy, within 0.002 J/m².", "spins": "The spins began parallel. In one layer as it began, they lower the cell's energy by 3.94 eV. The cell's moment is 20.00 μB.", "k_mesh": [10, 10], "values": {"normal_stiffness_GPa_per_nm": 44.0, "breathing_mode_per_cm": 30.0, "breathing_mode_share_of_rigid_motion": 1.0, "shear_stiffness_GPa_per_nm": 10.0, "shear_modes_per_cm": [14.3, 14.3], "gap_between_outermost_nuclei_angstrom": 3.236, "nearest_atoms": "Br–Br", "nearest_distance_angstrom": 3.85, "work_of_separation_J_per_m2": 0.202, "rigid_pull_angstrom_and_J_per_m2": [[-0.363, 0.0448], [-0.183, 0.0094], [-0.003, 0.0], [0.177, 0.0059], [0.357, 0.02], [0.537, 0.0376], [0.717, 0.056], [0.897, 0.0737], [1.077, 0.0899]], "one_layer_as_it_lies_in_the_joint": {"method": "HSE06 without spin–orbit coupling", "band_gap_eV": 2.27}, "bilayer": {"method": "HSE06 without spin–orbit coupling", "band_gap_eV": 2.23}}, "structure_before_relaxing": {"lattice_angstrom": [[6.6166, 0.0, 0.0], [-3.3083, 5.7301, 0.0], [0.0, 0.0, 25.92]], "symbols": ["Fe", "Br", "Br", "Br", "Br", "Br", "Br", "Fe", "Fe", "Br", "Br", "Br", "Br", "Br", "Br", "Fe"], "positions_angstrom": [[0.0, 0.0, 9.761], [-1.217, 5.544, 8.262], [-0.884, 1.904, 8.262], [2.102, 4.012, 8.262], [1.207, 5.538, 11.195], [-2.091, 4.006, 11.195], [0.884, 1.916, 11.195], [0.0, 3.82, 9.696], [3.308, 1.91, 16.224], [5.399, 1.724, 14.725], [2.424, 3.814, 14.725], [2.102, 0.192, 14.725], [1.207, 1.718, 17.658], [4.525, 0.186, 17.658], [4.193, 3.826, 17.658], [0.0, 0.0, 16.159]], "layer": [0, 0, 0, 0, 0, 0, 0, 0, 1, 1, 1, 1, 1, 1, 1, 1]}, "structure": {"lattice_angstrom": [[6.4136, 0.0, 0.0], [-3.2068, 5.5543, 0.0], [0.0, 0.0, 25.92]], "symbols": ["Fe", "Br", "Br", "Br", "Br", "Br", "Br", "Fe", "Fe", "Br", "Br", "Br", "Br", "Br", "Br", "Fe"], "positions_angstrom": [[0.0, 0.0, 9.884], [-1.138, 5.438, 8.411], [-0.933, 1.85, 8.411], [2.071, 3.821, 8.411], [1.129, 5.445, 11.343], [-2.073, 3.809, 11.343], [0.944, 1.854, 11.343], [0.0, 3.703, 9.875], [3.207, 1.851, 16.048], [5.28, 1.745, 14.58], [2.262, 3.7, 14.58], [2.078, 0.109, 14.58], [1.135, 1.733, 17.512], [4.345, 0.117, 17.512], [4.14, 3.704, 17.512], [0.0, 0.0, 16.039]], "layer": [0, 0, 0, 0, 0, 0, 0, 0, 1, 1, 1, 1, 1, 1, 1, 1]}, "run_times": ["r²SCAN+rVV10 single points, 2 runs (8 atoms): 21 to 68 s each on 16 vCPUs (Intel Xeon).", "r²SCAN+rVV10 relaxation of the lattice in the DFT code, 2 runs (16 atoms): 202 to 290 s each on 16 vCPUs (AMD EPYC).", "r²SCAN+rVV10 relaxation, 3 runs (8 to 16 atoms): 19 to 126 s each on 16 vCPUs (AMD EPYC, Intel Xeon).", "r²SCAN+rVV10 single points, 42 runs (16 atoms): 16 to 173 s each on 16 vCPUs (AMD EPYC, Intel Xeon).", "r²SCAN+rVV10 band edges, 4 runs (8 to 16 atoms): 15 to 90 s each on 16 vCPUs (AMD EPYC, Intel Xeon).", "HSE06 band edges, 2 runs (8 to 16 atoms): 62 to 270 s each on 16 vCPUs (AMD EPYC)."]}